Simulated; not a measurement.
{"formula": "Sr2Ag7Al3", "space_group": "P2/m", "property": "optical response and colour of a metal", "method": {"name": "r²SCAN", "program": "dft", "known_error": "In our tests on 21 metals, its reflectance near 633 nm missed the measured one by 4 percentage points in the median, but by 19 to 28 in copper, TiN and AuAl₂, and in an earlier test by 38 in VN."}, "notes": ["The spectrum is that of independent particles, without local fields or spin–orbit coupling. The free electrons' damping isn't calculated, but taken as 0.1 eV. The transitions between bands are smeared by 0.1 eV, and their lifetimes, which would smooth peaks and dips, are left out.", "A reflectance is a flat surface's at normal incidence, and the colour is that of its mirror reflection in daylight. They and ε are means over polarisations. The film is free-standing and has that mean ε, and the sunlight is AM1.5G. The sphere is far smaller than the wavelength, and a value for a range is a mean over photon energy.", "r²SCAN puts the filled d bands of Ag too high, so any transitions from them begin too low, in a true metal by some tenths of an eV.", "The lowest plasmon is taken as the first energy at which ε₁ rises through zero with an ε₂ under 2, or under 5 if that zero is sharp. The strongest peak of energy loss can lie far higher. Over 8 eV ε₁ often grazes zero, so the plasmon can be many eV wide, and another zero could have counted. Its energy hasn't been tested against measurement."], "structure": {"cell": {"a": 5.812, "b": 4.522, "c": 9.523, "beta": 91.34}, "sites": [["Sr", "2m", 0.2358, 0, 0.7512], ["Ag", "1b", 0, 0.5, 0], ["Ag", "1e", 0.5, 0.5, 0], ["Ag", "1f", 0, 0.5, 0.5], ["Ag", "2m", 0.2549, 0, 0.098], ["Ag", "2m", 0.283, 0, 0.4092], ["Al", "1h", 0.5, 0.5, 0.5], ["Al", "2n", 0.2523, 0.5, 0.2504]], "relaxed_in": "r²SCAN", "starting_structure": "a calculated one, made by putting other elements into a structure from the Materials Project or the Crystallography Open Database and relaxing it with the learned potential PET-OMat"}, "values": {"unscreened_plasma_energy_of_free_electrons_eV": 5.48, "least_unscreened_plasma_energy_over_polarisations_eV": 4.29, "polarisation_of_plasmon_and_onset": "in the direction in which the crystal conducts best", "lowest_plasmon_eV": 8.78, "interband_onset_eV": null, "reflectance_percent": {"450 nm": 50, "550 nm": 64, "633 nm": 73, "650 nm": 73}, "permittivity_at_633_nm": {"ε1": -11, "ε2": 8.7}, "interband_ε2": {"0.5 eV": 69, "0.75 eV": 45, "1 eV": 26, "1.25 eV": 19, "1.5 eV": 13, "2 eV": 7.9, "3 eV": 7.3, "5 eV": 4.6}, "plasmonic_quality_−ε1/ε2_at_633_nm": 1.3, "colour_CIELAB": {"L*": 84, "a*": 4, "b*": 12, "C*": 13}, "sunlight_absorbed_by_an_opaque_piece_percent": 28, "daylight_through_a_10_nm_film_percent": 45, "width_of_hyperbolic_range_eV": 0.0, "absorption_of_a_small_sphere_in_water_um2_per_um3": {"400 to 700 nm": 30, "700 to 1350 nm": 3.9}, "mean_interband_ε2_from_800_to_2500_nm": 31}, "ground_state": {"method": "r²SCAN", "program": "dft", "energy_above_hull_meV_per_atom": 13, "magnetic_order": "none"}, "notes_on_the_results": {"notes": ["The free electrons' plasma energy is 5.48 eV (6.2 along b, 5.8 nearly perpendicular to the ab plane and 4.3 at 8° from a). The plasmon is given for light polarised in the direction in which the crystal conducts best. With the transitions between bands, the lowest plasmon lies at 8.78 eV, where that polarisation's ε₁ rises through zero and ε₂, with the free electrons' part, is 1.6.", "For light polarised in the direction in which the crystal conducts best, the ε₂ of the transitions between bands is already over 1 at 0.3 eV, the lowest energy that is looked at, so no onset is given. A clear window, in which it stays under 1 just above the plasmon, is looked for only where the plasmon lies under 5 eV.", "At 633 nm, by axis, ε is −13 + 8.8i along b, −12 + 6.8i at 31° from c and −8.5 + 11i at 30° from a. Depending on the polarisation, the reflectance runs from 64 to 78%, a contrast of 14 points.", "The absorption of a small sphere of it in water has no strong, clear peak between 0.5 and 5 eV, but rises to 93 μm² per μm³ by 5 eV. The sphere's plasmon needs ε₁ near −3.5 and a small ε₂.", "From 7.57 eV to 8 eV, the highest that is looked at, ε₁ is negative for one polarisation and positive for another. But to count as hyperbolic it has to be larger in size than ε₂ in both, and no such range is 0.05 eV wide. Within that stretch it comes nearest at 7.80 eV, where ε is −0.26 + 1.7i along b and 0.08 + 2.0i at 6° from a."]}, "run_times": {"this_property": ["r²SCAN single point with independent-particle optics (12 atoms, 252 k-points, 126-point k-mesh for the optics, 165 bands, k·p interpolation between the k-points): 55 s on 16 vCPUs (AMD EPYC)."]}}